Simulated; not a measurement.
{"material": "amorphous Mo₅₆Fe₂₇Zr₁₁W₆", "nominal_atomic_percent": {"Fe": 27.0, "Mo": 56.0, "W": 6.0, "Zr": 11.0}, "how_its_cells_were_made": "The learned potential PET-OMat-S 1.0 cooled 6 melts of about 100 atoms (starting temperature 2100 to 2400 K) at 16 to 19 K/ps, with its pressure corrected to DFT's, to 45% of their starting temperature, and then to 300 K in a few ps. VASP, in r²SCAN at one k-point, with collinear spin from a ferromagnetic start, then relaxed each glass's atoms and volume at 0 K. So fast a quench leaves more disorder than a real glass has, and the composition may really crystallise or unmix.", "cell": "Number 5 of 6. One cell's values scatter about the glass's.", "atoms_in_the_cell": {"Fe": 27, "Mo": 56, "W": 6, "Zr": 11}, "structure": {"method": "A learned potential's quench, relaxed in r²SCAN by VASP.", "cubic_cell_side_angstrom": 11.596, "positions_angstrom": {"Fe": [[9.31, 1.3, 3.57], [4.51, 1.73, 6.28], [7.0, 3.87, 10.84], [5.06, 0.91, 1.54], [4.04, 3.51, 4.83], [6.27, 9.92, 7.44], [10.19, 9.76, 6.02], [2.54, 3.15, 2.02], [0.73, 6.57, 0.16], [4.63, 9.44, 9.45], [0.96, 8.13, 9.81], [9.1, 4.62, 9.86], [3.29, 5.31, 3.2], [5.22, 5.92, 6.36], [6.67, 0.75, 7.01], [3.59, 9.49, 3.94], [2.33, 9.2, 8.21], [7.7, 9.17, 2.8], [10.74, 10.13, 10.15], [1.15, 6.37, 4.54], [0.81, 5.31, 2.24], [2.47, 11.07, 5.61], [6.27, 8.25, 4.98], [10.8, 1.82, 7.54], [7.71, 7.7, 0.88], [8.85, 6.69, 8.39], [3.58, 7.16, 4.69]], "Mo": [[10.28, 10.41, 3.18], [11.15, 3.42, 9.31], [5.55, 2.35, 8.96], [7.75, 6.4, 3.05], [1.35, 10.49, 2.84], [7.99, 10.82, 5.01], [1.33, 3.8, 4.13], [4.29, 0.37, 10.75], [10.39, 5.47, 4.12], [3.23, 5.53, 0.65], [10.46, 3.22, 2.34], [5.87, 5.09, 4.01], [2.09, 0.77, 0.63], [6.53, 3.41, 6.35], [8.76, 1.66, 6.08], [11.14, 7.72, 2.44], [7.81, 6.14, 5.9], [8.76, 0.05, 10.73], [6.68, 1.58, 11.45], [9.2, 8.14, 4.39], [3.61, 6.97, 8.49], [3.46, 10.15, 1.28], [8.24, 8.66, 6.91], [10.88, 0.45, 0.99], [10.5, 6.83, 6.31], [8.27, 2.23, 8.82], [2.04, 5.31, 9.72], [10.81, 2.83, 5.11], [4.07, 8.69, 6.55], [6.2, 5.41, 1.05], [5.38, 7.58, 10.94], [1.31, 7.08, 7.33], [3.91, 2.98, 11.35], [2.1, 7.71, 2.4], [7.56, 3.1, 1.91], [0.53, 1.42, 2.98], [7.49, 6.38, 10.44], [4.96, 3.37, 2.1], [6.92, 4.81, 8.32], [2.75, 5.25, 6.17], [6.19, 7.49, 8.1], [1.96, 10.66, 10.28], [10.12, 7.66, 10.89], [0.36, 4.54, 6.83], [11.17, 0.99, 10.03], [9.35, 4.31, 7.12], [9.34, 2.59, 11.5], [11.16, 5.93, 9.17], [10.65, 8.6, 8.23], [8.02, 0.27, 1.89], [8.09, 9.06, 9.76], [6.55, 11.42, 9.35], [11.2, 0.1, 5.2], [5.75, 10.57, 3.04], [4.02, 3.9, 7.8], [2.93, 8.02, 11.21]], "W": [[4.85, 5.23, 10.07], [9.04, 11.19, 7.93], [8.39, 3.83, 4.29], [5.17, 10.91, 5.45], [0.57, 9.38, 0.63], [9.32, 9.62, 0.84]], "Zr": [[0.78, 3.51, 0.16], [6.32, 10.08, 0.36], [9.6, 5.4, 0.94], [5.01, 7.7, 2.3], [1.04, 8.9, 5.18], [3.87, 11.47, 7.98], [0.59, 11.07, 7.74], [3.41, 0.95, 3.56], [2.17, 2.13, 9.28], [6.39, 1.7, 4.15], [1.84, 2.06, 6.21]]}}, "density": {"method": "The volume that VASP's r²SCAN gave after the learned potential's quench.", "known_error": "Against 31 measured amorphous metals it was 3% high on average, and its root-mean-square error in a change was 9%.", "g_per_cm3": 9.57}}